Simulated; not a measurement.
{"formula": "Ba2AlRuO6", "space_group": "Fm-3m", "property": "magnetic ground state among collinear orders", "method": {"name": "r²SCAN", "program": "dft", "known_error": "On insulators without a U in our tests, it told rightly whether a magnet has a net moment or is an antiferromagnet in 124 of 135, missed measured ordered moments by 0.4 μB on average, and gave an order to 9 of 22 that really have none. Its competing phases and elements may have used one too. Put on one zero, their energies agreed within 0.13 meV per atom in nine of ten, but about one magnetic run in fifty ended in another state."}, "notes": ["The moments are spins alone, and a site's is that within a sphere whose radius is about 0.4 of its atom's shortest bond. That holds only a third to three quarters of a 4d or 5d ion's spin."], "caution": "Some of these results are doubtful; see the notes after them.", "values": {"magnetic_order": "antiferromagnetic", "kind_of_order_is_decided_in_this_method": true, "net_moment_μB_per_formula_unit": 0.0, "site_moments_μB": {"Ru": [1.49, -1.49], "O": [0.14, -0.14]}, "list_of_orders": [{"order": "the ground state's order (spins opposed in 2/3 of the Ru–Ru pairs at 5.58 Å)", "energy_meV_per_magnetic_atom": -56}, {"order": "spins opposed in half of the Ru–Ru pairs at 5.58 Å", "energy_meV_per_magnetic_atom": -43}, {"order": "parallel spins", "energy_meV_per_magnetic_atom": 0}, {"order": "no moments", "energy_meV_per_magnetic_atom": 735}]}, "structure": {"cell": {"a": 7.894}, "sites": [["Ba", "8c", 0.25, 0.25, 0.25], ["Al", "4a", 0, 0, 0], ["Ru", "4b", 0.5, 0.5, 0.5], ["O", "24e", 0.2485, 0, 0]], "relaxed_in": "r²SCAN", "starting_structure": "a calculated one from the Alexandria database"}, "ground_state": {"method": "r²SCAN", "program": "dft", "energy_above_hull_meV_per_atom": 28}, "notes_on_the_results": {"notes": ["By their coarse meshes of k-points, the list's energies can be several meV off.", "The crystal lies 28 meV per atom above another structure of this formula, one from our own calculations in space group P-3m1.", "Spins are opposed in 2/3 of the Ru–Ru pairs at 5.58 Å and in none at 7.89 Å. The spins form alternating (100) layers, 3.9 Å apart.", "This is the lowest state found from four collinear starts. The list's distances and energies, per Ru, are from rougher runs with fewer k-points, on the structure relaxed from parallel spins. With the two compared states relaxed and with the full k-points, this state lies 57 meV per Ru below parallel spins. In the list, the state at +735 is a metal.", "Without a U, the gap in r²SCAN of a compound with moments on an open d shell can be several times too narrow.", "The ground state leaves out spin–orbit coupling, which is strong on Ru, and can change or remove the moments, and with them the order and any gap."]}}